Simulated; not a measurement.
{"fragment": "O3", "formula": "O3", "covered_by": "tmm*, 3 in the cell, or 2.2 a nm²", "abbreviations": {"tmm": "trimethylenemethane, C4H6"}, "face": "Ru(10-15)", "about": "Part of a network of reactions for the thermal atomic layer deposition of Ru on itself. The slab was cut from the crystal at rev-vdW-DF2's lattice (a = 2.711, c = 4.276 Å), and is 7.2 Å thick, with its lowest 50% of atoms held. It has narrow (0001) terraces, between steps of both close-packed sorts. In rev-vdW-DF2's tests of this slab with Cl, CO and an adatom, a finer k-mesh than the energies' moved an energy of adsorption by up to 0.01 eV (0.6%), a wider cell (where the site was the same) by 0.01 eV (0.6%), and more held layers by 0.13 eV (7.0%), where the percentages are of those energies' mean size.", "method": "Plane-wave PAW DFT in our DFT code. rev-vdW-DF2 made the structures and vibrations, from starts that learned potentials proposed, and r²SCAN+rVV10, optB88-vdW and RPBE are single points on those structures. optB88-vdW is close kin to rev-vdW-DF2, so their agreement shows little. RPBE has no dispersion, so it binds large fragments too weakly, to the slab and to each other. A star marks what is adsorbed. Energies are electronic, with no zero-point energy unless they say so. PET-MAD ran with D3 dispersion. The slab is Ru80, with its lowest 40 atoms held, in a cell of 1.35 nm² by 22.5 Å, with a dipole correction. Its k-mesh is 2×2 shifted for structures and 3×3 for energies, which are extrapolated from a Gaussian smearing of 0.2 eV. Each energy had a search for lower electronic states. rev-vdW-DF2's also tested for a magnet, and the other methods have spin only where it found one. In a bond or a structure the slab's atoms are marked (s) and the layer's (l), and z is from the slab's highest atom under the layer alone. Atoms count as bonded within 1.22 times the sum of their covalent radii plus 0.1 Å, and hollows of different stacking aren't told apart. Wavenumbers are with the slab held still, so by the reduced mass the stretch of a bond to one of its atoms is too low, by up to about half where that atom is much the lighter. The layer is held still too, so the stretch of a heavy atom's bond to one of its light atoms can be several times too low. The layer's copies are spectators, and whatever the equation names is added to them. Every structure has that same count, which stay whole on the slab but are arranged anew, and its energy is taken against the layer alone, as its own search arranged it, which needn't be the lowest way. What is added can squeeze the spectators into the rest of a small cell, which can cost more than on a wide face at this coverage. Only a metal atom that is added, bare or in a complex, may bond to spectators, and not if one of its ligands is their like. Any other bond to one counts as another species, and so as another step. Whether such a layer would form, or last at a process's temperature, isn't tested here.", "the_layer_alone_in_rev-vdW-DF2": {"copies_by_their_bonds": {"C to 1 Ru (×4)": 2, "C to 1 Ru (×3)": 1}}, "known_errors": ["Against 9 binding energies of H, O and small molecules on Ru, Rh and Ir, derived from measurements, the mean absolute error was 0.33 eV (29% of the mean size) in rev-vdW-DF2, 0.49 (43%) in r²SCAN+rVV10, 0.33 (29%) in optB88-vdW and 0.29 (25%) in RPBE. In rev-vdW-DF2, all of them were too strong. RPBE's error is mostly that of NH₃ and two alkanes, which it binds too weakly or not at all. In rev-vdW-DF2, 7 differences between them of over 0.2 eV (0.61 on average) were 25% off, and 100% had the right sign. So rev-vdW-DF2 missed our pass mark (0.2 eV and 25%, with differences under 50% off and 85% right in sign). Trends between faces are barely tested. No measured case had a halogen, a precursor or a large ligand, or was on Mo or a compound.", "That check is of clean faces. Among spectators only two values were checked, water's binding among O on Ru and CO's barrier to burning among O on Rh (with 0.44 of a layer, against the measured 0.5), and the mean absolute error was 0.18 eV (20% of the mean size) in rev-vdW-DF2, 0.33 (37%) in r²SCAN+rVV10, 0.18 (21%) in optB88-vdW and 0.27 (30%) in RPBE. These are too few for a pass.", "A lower arrangement may exist. A fragment that is no step's reactant has seldom had such a start.", "Of 161 random states and tops on covered faces, a search twice as long from another seed found one lower by over 0.1 eV for 29 (18%), by 1.12 eV at most, and only a higher one for 25. It found one for 1 of the 2 that had none.", "In 14 random cases with no spin in the narrower cells, VASP's r²SCAN+rVV10 gave the saddles' heights over their two ends within 0.008 eV of this program's on average (1.0% of their mean size), and 0.04 eV at worst."], "search": "The learned potential PET-MAD relaxed 56 starts, and then 32 changes to the lowest. The starts brought the free molecule down onto the layer or into a hole in it, or took its poses from the clean face, so a lower form may lie behind a barrier. Some were set aside, as it broke up (36 starts). Another learned potential relaxed the lowest again. DFT relaxed 5 of the proposed structures.", "reaction": "O3(g) → O3*", "its_energy_eV": {"covered": {"rev-vdW-DF2": -4.26, "r²SCAN+rVV10": -4.59, "optB88-vdW": -4.39, "RPBE": -3.64, "range": "0.95 eV, 23% of their mean size (0.33 eV without RPBE)", "signs": "agree"}}, "in_rev-vdW-DF2": {"bonded": "O to 1 Ru (×2)", "bonds_to_the_slab_Å": {"O1–Ru(s)": [1.92], "O3–Ru(s)": [1.91]}, "own_bonds_Å": {"O1–O2": 1.43, "O2–O3": 1.43}, "bader_charge_e": -0.92, "bader_charges_e": {"O1": -0.47, "O2": -0.01, "O3": -0.45}, "work_function_eV": {"the_layer_alone": 4.23, "with_it": 4.59}, "wavenumbers_cm-1": "41 113 151 169 264 394 454 537 764", "to_the_nearest_spectators_Å": ["O1–H(l) 2.30", "O3–H(l) 2.71", "O1–H(l) 4.18"], "structure_Å": "O1 0.00 0.00 1.73; O2 -0.14 -1.22 2.47; O3 0.19 -2.39 1.72; Ru(s) 0.48 0.20 -0.12; Ru(s) 0.75 -2.48 -0.11; H(l) -1.27 1.91 1.94; H(l) -2.28 -3.51 1.51; H(l) -4.00 1.22 1.61"}, "notes": ["So that value says nothing of the layer's effect, and isn't given."], "doubts": ["Some of these results are doubtful; see the notes after them."], "notes_on_the_results": {"doubts": ["In rev-vdW-DF2 2 of 5 starts of O3* didn't stay as they were. The lowest of those became O2* + O*, 1.40 eV below the given state, which may be short-lived.", "On PET-MAD 36 of 56 starts of O3* broke up, so it may split where it reaches the slab, as most of those starts put it in a ready hole in the layer. Its state is only the lowest that stayed whole."]}, "run_times": ["a search for a fragment's layers with the learned potential PET-MAD (160 atoms): 4,257 s on 16 vCPUs (AMD EPYC).", "anneals by molecular dynamics, and relaxations with a learned potential, and not DFT (110 atoms): 30 s on one shared H100.", "relaxations with a learned potential, and not DFT, 2 runs (110 to 113 atoms): 2 to 3 s each on one shared H100.", "rev-vdW-DF2 relaxation of a slab in our DFT code, 10 runs (110 to 113 atoms): 142 to 893 s each on 16 vCPUs (AMD EPYC, Intel Xeon).", "rev-vdW-DF2 single point on a slab in our DFT code, with a search for lower electronic states, 6 runs (110 to 113 atoms): 73 to 731 s each on 16 vCPUs (AMD EPYC, Intel Xeon).", "a search for a fragment's poses with the learned potential PET-MAD (83 atoms): 465 s on 16 vCPUs (AMD EPYC).", "a search for a fragment's poses among spectators with the learned potential PET-MAD (113 atoms): 1,195 s on 16 vCPUs (Intel Xeon).", "r²SCAN+rVV10 single point on a slab in our DFT code, with a search for lower electronic states, 3 runs (110 to 113 atoms): 245 to 448 s each on 16 vCPUs (AMD EPYC, Intel Xeon).", "optB88-vdW single point on a slab in our DFT code, with a search for lower electronic states, 3 runs (110 to 113 atoms): 73 to 281 s each on 16 vCPUs (AMD EPYC, Intel Xeon).", "RPBE single point on a slab in our DFT code, with a search for lower electronic states, 3 runs (110 to 113 atoms): 45 to 63 s each on 16 vCPUs (AMD EPYC).", "rev-vdW-DF2 force constants of an adsorbate by finite differences in our DFT code (113 atoms): 440 s on 16 vCPUs (AMD EPYC).", "rev-vdW-DF2 relaxation with a molecule's height held in our DFT code, with the learned potential PET-MAD choosing the steps, 2 runs (113 atoms): 150 to 1,934 s each on 16 vCPUs (AMD EPYC, Intel Xeon).", "r²SCAN+rVV10 single point on a slab in our DFT code, with a search for lower electronic states (113 atoms): 1,346 s on 32 vCPUs (AMD EPYC).", "optB88-vdW single point on a slab in our DFT code, with a search for lower electronic states (113 atoms): 179 s on 32 vCPUs (AMD EPYC).", "RPBE single point on a slab in our DFT code, with a search for lower electronic states (113 atoms): 181 s on 32 vCPUs (AMD EPYC)."]}